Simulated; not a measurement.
{"material": "AlN with Lu on 33.3% of the cation sites, as a (0001) film at 0% biaxial strain", "series": ["AlN with 16 X on cation sites, in a cell of 48 formula units, as a film at 0% strain: the element X changes", "AlN with n Lu on cation sites, in a cell of 48 formula units, as a film at 0% strain: the number n changes", "AlN with 16 Lu on cation sites, in a cell of 48 formula units, as a film: the strain changes"], "method": "Plane-wave PAW DFT in our DFT code, with static nuclei, in a neutral periodic cell of 48 formula units, Al32Lu16N48. Structures were searched with the learned potential PET-MAD, which also proposed the steps, and relaxed on r²SCAN+rVV10's forces at the k-point (¼, ¼, ¼). Values in r²SCAN, PBEsol and LDA are each relaxed again in that functional, on its own lattice, and HSE06's are single points on the r²SCAN+rVV10 structures. Energies, gaps and charges are taken on four k-points that include Γ, after a search for lower electronic states, which also tries spin in the main method, and in the others if the gap is narrow. A gap is between the last filled and the first empty level there, a defect's included. The smooth cutoff is centred at 570 eV, or 510 eV in HSE06. The film is a bulk cell with no surfaces, whose plane is held at this strain from the same composition's stress-free wurtzite phase (positive is tensile). Its height is free. The cations are in one fixed quasi-random arrangement. Coordinations are Hoppe's effective ones, with their weighted bond lengths. The layered structure is the wurtzite's own cell, relaxed with each column's mean buckling held at zero, so it needn't be a minimum. Two cells' levels are lined up by the mean electrostatic potential at their N atoms. There is no vibrational, surface or interface energy.", "known_errors": ["The checks against measurements give mean differences, for r²SCAN+rVV10 unless another method is named. Our marks were set beforehand. A value's is in brackets, and changes between compositions or stresses have to be within 50% of their size, with 80% going the right way.", "The lattice constant a, against AlScN and GaScN films: 0.8% off on 13 values (mark 1%); the changes are 31% off; 9 of 9 go the right way. This met our marks.", "The ratio c/a, against AlScN, AlBN, GaScN and ZnMgO films: 0.9% off on 20 values (mark 1.5%); the changes are 33% off; 12 of 12 go the right way. This met our marks.", "The HSE06 gap, against AlScN, AlBN, AlYN and ZnMgO films: 12% off on 13 values (mark 10%); the changes are 39% off; 7 of 8 go the right way. This missed our marks.", "The dopant's share past which rock salt is lower than wurtzite, against where it first appears in films: 33% off on 4 values (mark 25%). This missed our marks. It's 49% against 35 to 40% in AlScN, 37% against 58% in ZnMgO, and 19% against 30% in AlCrN.", "Other dopants weren't checked, nor the effects of vacancies or strain.", "VASP's r²SCAN+rVV10 differs by 1% on 7 energies (of 339 meV per formula unit on average).", "In undoped crystals, on 33 energies (of 350 meV per formula unit on average), the differences from the RPA are 3% for r²SCAN+rVV10, 5% for r²SCAN, 9% for PBEsol, 6% for LDA and 4% for HSE06.", "A doped cell's stress-free phases are searched twice, the second time harder. So a lower form may remain.", "Another quasi-random arrangement of the dopants changed 36 energies between phases by 5% on average, and 27 meV per formula unit at most."], "energy_over_the_wurtzite_phase_meV_per_formula_unit": {"layered hexagonal (held flat)": {"r²SCAN+rVV10": 317.8, "r²SCAN": 324.4, "PBEsol": 280.0, "LDA": 283.3, "HSE06": 332.5, "methods_agree_on_the_sign": "yes"}}, "lowest_of_these": {"r²SCAN+rVV10": "wurtzite", "r²SCAN": "wurtzite", "PBEsol": "wurtzite", "LDA": "wurtzite", "HSE06": "wurtzite"}, "changes": {"from": "AlN with Lu on 33.3% of the cation sites, stress-free", "the layered hexagonal (held flat) phase's energy over the wurtzite phase's, in meV per formula unit": {"r²SCAN+rVV10": 150.2, "r²SCAN": 146.8, "PBEsol": 149.4, "LDA": 156.4, "HSE06": 160.6, "methods_agree_on_the_sign": "yes"}, "the wurtzite phase's gap, in eV": {"r²SCAN+rVV10": 0.0, "r²SCAN": 0.0, "PBEsol": 0.0, "LDA": 0.0, "HSE06": 0.0, "methods_agree_on_the_sign": "too close to tell"}, "the wurtzite phase's last filled and first empty levels, in eV": {"HSE06": [0.0, 0.0]}}, "phases": {"wurtzite": {"search": "PET-MAD relaxed 17 starts, of which 17 kept this phase, and r²SCAN+rVV10 refined 1.", "r²SCAN+rVV10": {"a_A": 3.311, "c_A": 5.11, "c_over_a": 1.543, "mean_u": 0.3923, "least_and_most_buckling_of_a_column_A": [0.3, 0.69], "volume_per_cation_site_A3": 24.26, "by_element": {"Al": {"coordination": 3.9, "bond_A": 1.917, "bader_charge_e": 2.49}, "Lu": {"coordination": 4.0, "bond_A": 2.166, "bader_charge_e": 1.92}, "N": {"coordination": 3.6, "bond_A": 1.962, "bader_charge_e": -2.3}}, "mean_stress_in_the_plane_GPa": 0.1}, "r²SCAN": {"a_A": 3.316, "c_A": 5.125}, "PBEsol": {"a_A": 3.317, "c_A": 5.101}, "LDA": {"a_A": 3.29, "c_A": 5.052}, "gap_eV": {"r²SCAN+rVV10": 3.54, "r²SCAN": 3.56, "PBEsol": 3.0, "LDA": 3.1, "HSE06": 4.29}}, "layered hexagonal (held flat)": {"r²SCAN+rVV10": {"a_A": 3.311, "c_A": 4.695, "c_over_a": 1.418, "mean_u": 0.5, "least_and_most_buckling_of_a_column_A": [0.0, 0.0], "volume_per_cation_site_A3": 22.29, "by_element": {"Al": {"coordination": 3.4, "bond_A": 1.853, "bader_charge_e": 2.5}, "Lu": {"coordination": 4.3, "bond_A": 2.133, "bader_charge_e": 1.9}, "N": {"coordination": 3.2, "bond_A": 1.905, "bader_charge_e": -2.3}}, "mean_stress_in_the_plane_GPa": -23.0}, "r²SCAN": {"a_A": 3.316, "c_A": 4.728}, "PBEsol": {"a_A": 3.317, "c_A": 4.66}, "LDA": {"a_A": 3.29, "c_A": 4.603}, "gap_eV": {"r²SCAN+rVV10": 1.8, "r²SCAN": 1.89, "PBEsol": 1.32, "LDA": 1.21, "HSE06": 2.56}, "last_filled_and_first_empty_levels'_shifts_from_the_wurtzite_phase_eV": {"HSE06": [1.25, -0.48]}}}, "r²SCAN+rVV10_structure_of_the_wurtzite_phase": {"cell_A": [[9.934, 0.0, 0.0], [0.0, 11.471, 0.0], [0.0, 0.0, 10.221]], "fractional_positions": {"Al": "0.9987 0.0138 0.9986; 0.1661 0.2422 0.0001; 0.9966 0.1581 0.2496; 0.9920 0.0103 0.5041; 0.1477 0.2550 0.5024; 0.9929 0.1709 0.7515; 0.1606 0.4119 0.7525; 0.9903 0.6736 0.2629; 0.1532 0.9279 0.2598; 0.9876 0.4950 0.5136; 0.9919 0.6701 0.7435; 0.1567 0.9221 0.7510; 0.3317 0.1691 0.2649; 0.5093 0.4060 0.2613; 0.5146 0.2480 0.4951; 0.3397 0.4937 0.0092; 0.5039 0.7457 0.9966; 0.5156 0.9205 0.2617; 0.5179 0.7506 0.5077; 0.5087 0.9097 0.7434; 0.8318 0.2452 0.9948; 0.6735 0.1587 0.2623; 0.6779 0.9969 0.5041; 0.8329 0.2481 0.5069; 0.6762 0.1626 0.7428; 0.8298 0.4119 0.7481; 0.6570 0.4971 0.9964; 0.8398 0.9220 0.2615; 0.6797 0.5017 0.5086; 0.8289 0.7511 0.5090; 0.6743 0.6681 0.7485; 0.8411 0.9236 0.7435", "Lu": "0.1568 0.4087 0.2372; 0.9934 0.4948 0.9780; 0.1537 0.7579 0.0052; 0.1556 0.7561 0.4914; 0.3358 0.9958 0.0082; 0.5046 0.2540 0.0083; 0.3398 0.9994 0.4827; 0.3280 0.1639 0.7331; 0.5075 0.4158 0.7385; 0.3408 0.6736 0.2382; 0.3316 0.4925 0.4855; 0.3338 0.6709 0.7523; 0.6710 0.9996 0.9957; 0.8303 0.4098 0.2498; 0.8278 0.7581 0.9906; 0.6709 0.6679 0.2491", "N": "0.9965 0.0021 0.1899; 0.1647 0.2235 0.1884; 0.9912 0.1689 0.4395; 0.1357 0.4117 0.4467; 0.9997 0.0104 0.6898; 0.1403 0.2581 0.6880; 0.9992 0.1749 0.9403; 0.1848 0.4042 0.9507; 0.9916 0.5242 0.1868; 0.1486 0.7641 0.2250; 0.9747 0.6537 0.4508; 0.1426 0.9365 0.4399; 0.9963 0.4988 0.7082; 0.1465 0.7610 0.7063; 0.9936 0.6683 0.9231; 0.1499 0.9345 0.9365; 0.3388 0.0008 0.2328; 0.5047 0.2407 0.2234; 0.3282 0.1928 0.4546; 0.5286 0.4100 0.4502; 0.3339 0.9759 0.6984; 0.5209 0.2360 0.6802; 0.3249 0.1707 0.9437; 0.4959 0.4293 0.9460; 0.3506 0.4830 0.2055; 0.5105 0.7759 0.1783; 0.3541 0.6797 0.4544; 0.5307 0.9062 0.4447; 0.3132 0.4911 0.6940; 0.5232 0.7523 0.6902; 0.3396 0.6583 0.9756; 0.5031 0.8960 0.9260; 0.6741 0.0010 0.2113; 0.8332 0.2287 0.1839; 0.6756 0.1608 0.4483; 0.8318 0.4111 0.4633; 0.6729 0.9986 0.6936; 0.8336 0.2488 0.6926; 0.6789 0.1723 0.9266; 0.8070 0.4038 0.9381; 0.6502 0.4883 0.1823; 0.8481 0.7667 0.2029; 0.6729 0.6638 0.4593; 0.8391 0.9169 0.4515; 0.6892 0.5114 0.6914; 0.8331 0.7569 0.6984; 0.6522 0.6550 0.9382; 0.8540 0.9335 0.9262"}}, "run_times": ["one phase's search with PET-MAD, and its r²SCAN+rVV10 relaxations in our DFT code (96 atoms): 219 s on 4 vCPUs (AMD EPYC).", "one phase's search with PET-MAD, and its r²SCAN+rVV10 relaxations in our DFT code (96 atoms): 222 s on 8 vCPUs (Intel Xeon).", "one phase's r²SCAN+rVV10 relaxations in our DFT code as a clamped film, with starts and steps from PET-MAD (96 atoms): 153 s on 8 vCPUs (AMD EPYC).", "one route's r²SCAN+rVV10 relaxations and elastic bands in our DFT code, with starts and steps from PET-MAD (96 atoms): 1,159 s on 8 vCPUs (Intel Xeon).", "r²SCAN+rVV10 single points in our DFT code, with a search for lower electronic states and Bader charges (96 atoms): 1,120 s on 8 vCPUs (Intel Xeon).", "the phases, bands and saddle relaxed again in r²SCAN, in our DFT code, with steps from PET-MAD (96 atoms): 1,446 s on 8 vCPUs (Intel Xeon).", "r²SCAN single points in our DFT code, with a search for lower electronic states (96 atoms): 182 s on 8 vCPUs (Intel Xeon).", "the phases, bands and saddle relaxed again in PBEsol, in our DFT code, with steps from PET-MAD (96 atoms): 798 s on 8 vCPUs (Intel Xeon).", "PBEsol single points in our DFT code, with a search for lower electronic states (96 atoms): 281 s on 8 vCPUs (Intel Xeon).", "the phases, bands and saddle relaxed again in LDA, in our DFT code, with steps from PET-MAD (96 atoms): 537 s on 8 vCPUs (AMD EPYC).", "LDA single points in our DFT code, with a search for lower electronic states (96 atoms): 103 s on 8 vCPUs (Intel Xeon).", "HSE06 single points in our DFT code, with a search for lower electronic states (96 atoms): 34 s on one H100."]}